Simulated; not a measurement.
{"material": "monolayer α-In₂Se₃ (octahedral In down) on CoSi₂(111)", "family": "contacts to monolayer semiconductors", "design": {"channel": "octa-down-In2Se3", "contact": "CoSi2", "face": null}, "system": "monolayer α-In₂Se₃ (octahedral In down) on CoSi₂(111)", "channel": "α-In₂Se₃ (octahedral In down)", "contact": "CoSi₂", "contact_structure": "fluorite", "contact_face": "(111)", "method": "One unstrained sheet on a slab of the contact, relaxed in r²SCAN+rVV10 by our DFT code, with 0.1 eV of Gaussian smearing, from a structure that the learned potential PET-MAD had chosen and relaxed. The Fermi level and the electrostatic potential are from r²SCAN+rVV10 single points in our DFT code. The work of separation is from r²SCAN+rVV10 single points on the whole and its two parts, in our DFT code. The free sheet's HSE06 band edges, from our DFT code, with corrections for spin–orbit coupling and the k-mesh from r²SCAN+rVV10 in VASP 6.6.1 (our patched build), are placed by the electrostatic potential at the sheet's innermost atoms. The values are the cells' weighted mean. The sheet can shift the work function even of this contact's underside, so that is taken from a single point on each bare slab, with the contact's atoms left in place, in r²SCAN+rVV10 in our DFT code. The change in the vacuum level is counted from that bare underside too, so it includes any change that the sheet makes by moving the contact's top atoms.", "check_against_measurements": {"summary": "Against published spectra of 18 monolayers on clean conductors (such as those of Bruix et al.), hole barriers were 0.20 eV off (root mean square, and 0.64 at worst), and the change from one channel to another 0.13 eV off, while three monolayer transistors' electron barriers (Xing et al. and Liu et al.) were 0.16 to 0.63 eV under the calculated ones. The change from one contact to another is much less sure: in those spectra it was 0.23 eV off, no better than predicting no change (0.20), and in devices, mostly of thicker flakes that were calculated as one sheet, it was 0.34 eV off against 0.42, a gain that rests on one laboratory's series, with only 5 of 14 large calculated changes measured at half their size or more. One more measured contact gave no result, as its relaxation didn't settle. A later comparison, with one spectrum each of MoSSe, WSSe, PtTe₂, phosphorene, arsenene and PbI₂ (such as that of Sakano et al.), was worse: their hole barriers were 0.38 eV off (0.73 for phosphorene), and a change of channel 0.41 eV, against 0.73 for predicting none. Beyond those, only the dichalcogenides of Mo and W, PtSe₂, InSe and GaSe were compared. The other properties, the metallic compounds and most of the other contacts weren't.", "properties": {"electron barrier": {"bar": "missed, with an error of 0.23 eV in a change of contact in spectra, against 0.20 for predicting no change, though it met the bar in devices and, over all the spectra, for a change of channel", "least_change_taken_as_resolved": "0.45 eV"}, "hole barrier": {"bar": "missed, with an error of 0.23 eV in a change of contact in spectra, against 0.20 for predicting no change, though it met the bar in devices and, over all the spectra, for a change of channel", "least_change_taken_as_resolved": "0.45 eV"}}, "failed": {"a barrier's change between two contacts, against spectra": "an error in a change of 0.23 eV, against a bar of 0.40 and 0.20 for predicting no change, though it beat that against devices"}}, "limits": "This is an ideal, clean and static contact to an undoped sheet, unlike a metal that is evaporated straight onto one. The free sheet's edges are moved rigidly, which leaves out the contact's screening of the gap and the mixing of their states. Barriers read from transistors can be far lower. Only pure Fe, Co and Ni have spin, and no charge density wave is looked for, though a contact's free top layer can relax into one. A thin slab's work function and the change in its vacuum level swing with its thickness, and the sheet can settle differently on each slab. Here the two slabs' changes are 0.01 eV apart (0.2% of the work function).", "notes": ["its edges are moved with the potential at its middle, so once carriers enter a band that lies on one side, the barriers can be off by about 0.3 eV"], "caution": "Some of these results are doubtful; see the notes after them.", "definitions": "The electron barrier is the sheet's conduction edge less the Fermi level, and the hole barrier the Fermi level less its valence edge. The spacing is between the two facing planes of atoms. The work of separation parts the two without letting either relax.", "free_sheet": {"structure": "α", "lattice_A": [4.028, 4.028], "ionisation_energy_eV": 6.893, "electron_affinity_eV": 5.355}, "values": {"electron_barrier_eV": -0.385, "hole_barrier_eV": 1.923, "work_function_of_slab_underside_eV": 5.138, "vacuum_level_change_on_adding_sheet_eV": -1.119, "rigid_work_of_separation_J_per_m2": 1.265, "spacing_between_outer_planes_A": 2.101}, "cells": [{"contact_thickness": "9 planes", "contact_strains": [0.0313, 0.0313], "area_A2": 168.6, "weight": 0.5, "values": {"electron_barrier_eV": -0.402, "hole_barrier_eV": 1.94, "work_function_of_slab_underside_eV": 5.114, "vacuum_level_change_on_adding_sheet_eV": -1.113, "rigid_work_of_separation_J_per_m2": 1.31, "spacing_between_outer_planes_A": 2.131}, "largest_force_eV_per_A": 0.036, "structure_from_learned_potential": {"cell_A": [[0.0, 13.953, 0.0], [-12.083, -6.976, 0.0], [0.0, 0.0, 30.984]], "symbols": ["Se", "In", "Se", "In", "Se", "Se", "In", "Se", "In", "Se", "Se", "In", "Se", "In", "Se", "Se", "In", "Se", "In", "Se", "Se", "In", "Se", "In", "Se", "Se", "In", "Se", "In", "Se", "Se", "In", "Se", "In", "Se", "Se", "In", "Se", "In", "Se", "Se", "In", "Se", "In", "Se", "Se", "In", "Se", "In", "Se", "Se", "In", "Se", "In", "Se", "Se", "In", "Se", "In", "Se", "Si", "Si", "Si", "Si", "Si", "Si", "Si", "Si", "Si", "Si", "Si", "Si", "Si", "Co", "Co", "Co", "Co", "Co", "Co", "Co", "Co", "Co", "Co", "Co", "Co", "Co", "Si", "Si", "Si", "Si", "Si", "Si", "Si", "Si", "Si", "Si", "Si", "Si", "Si", "Si", "Si", "Si", "Si", "Si", "Si", "Si", "Si", "Si", "Si", "Si", "Si", "Si", "Co", "Co", "Co", "Co", "Co", "Co", "Co", "Co", "Co", "Co", "Co", "Co", "Co", "Si", "Si", "Si", "Si", "Si", "Si", "Si", "Si", "Si", "Si", "Si", "Si", "Si", "Si", "Si", "Si", "Si", "Si", "Si", "Si", "Si", "Si", "Si", "Si", "Si", "Si", "Co", "Co", "Co", "Co", "Co", "Co", "Co", "Co", "Co", "Co", "Co", "Co", "Co", "Si", "Si", "Si", "Si", "Si", "Si", "Si", "Si", "Si", "Si", "Si", "Si", "Si"], "positions_A": [[-14.75, 3.416, 23.94], [-14.755, 5.737, 22.696], [-14.74, 5.738, 20.166], [-12.76, 4.581, 18.446], [-14.806, 3.444, 17.158], [-10.748, 3.414, 23.93], [-10.738, 5.725, 22.672], [-10.746, 5.722, 20.137], [-8.71, 4.549, 18.537], [-10.75, 3.378, 17.118], [-12.736, 6.883, 23.935], [-12.752, 9.219, 22.729], [-12.728, 9.196, 20.203], [-10.7, 8.065, 18.506], [-12.712, 6.933, 17.134], [-14.753, 10.378, 23.982], [-14.768, 12.708, 22.762], [-14.761, 12.724, 20.242], [-12.75, 11.543, 18.602], [-14.754, 10.404, 17.245], [-8.743, 6.873, 23.957], [-8.726, 9.211, 22.754], [-8.722, 9.198, 20.229], [-6.696, 8.064, 18.589], [-8.68, 6.854, 17.189], [-10.742, 10.382, 23.973], [-10.745, 12.713, 22.755], [-10.747, 12.719, 20.231], [-8.722, 11.537, 18.607], [-10.719, 10.405, 17.234], [-12.754, 13.898, 23.965], [-12.754, 16.201, 22.685], [-12.749, 16.229, 20.153], [-10.761, 15.006, 18.512], [-12.808, 13.868, 17.212], [-4.701, 6.895, 23.984], [-4.691, 9.216, 22.744], [-4.68, 9.251, 20.219], [-2.706, 8.067, 18.569], [-4.712, 6.882, 17.245], [-6.707, 10.375, 23.977], [-6.705, 12.711, 22.765], [-6.706, 12.718, 20.241], [-4.719, 11.576, 18.542], [-6.725, 10.382, 17.247], [-8.724, 13.883, 23.972], [-8.728, 16.202, 22.721], [-8.761, 16.2, 20.192], [-6.726, 15.022, 18.586], [-8.736, 13.842, 17.233], [-4.669, 13.862, 23.969], [-4.691, 16.198, 22.758], [-4.697, 16.194, 20.237], [-2.682, 15.055, 18.565], [-4.688, 13.907, 17.219], [-6.716, 17.35, 23.974], [-6.709, 19.678, 22.75], [-6.72, 19.681, 20.228], [-4.693, 18.519, 18.616], [-6.696, 17.324, 17.232], [-0.019, -0.011, 14.228], [-0.919, 3.74, 14.171], [-3.736, 1.045, 14.18], [-6.517, -1.618, 14.183], [-9.296, -4.287, 14.196], [-1.838, 7.517, 14.183], [-4.656, 4.834, 14.161], [-7.453, 2.143, 14.184], [-10.207, -0.544, 14.188], [-2.792, 11.252, 14.215], [-5.581, 8.608, 14.178], [-8.387, 5.928, 14.201], [-11.147, 3.224, 14.236], [-3.115, 3.203, 13.596], [-4.011, 6.978, 13.594], [-6.831, 4.312, 13.596], [-9.611, 1.607, 13.597], [-0.299, 5.875, 13.59], [-4.952, 10.736, 13.591], [-7.738, 8.062, 13.591], [-10.542, 5.372, 13.606], [-1.221, 9.646, 13.6], [-5.913, 0.537, 13.586], [-8.677, -2.158, 13.59], [-11.471, -4.855, 13.595], [-2.191, -0.557, 13.599], [-1.558, 1.588, 12.926], [-2.472, 5.355, 12.919], [-5.289, 2.684, 12.919], [-8.07, -0.007, 12.909], [-10.835, -2.706, 12.912], [-3.395, 9.13, 12.92], [-6.194, 6.456, 12.919], [-9.0, 3.763, 12.93], [-11.766, 1.06, 12.925], [-4.354, -1.075, 12.915], [-7.122, -3.749, 12.908], [-9.912, 7.512, 12.925], [-0.622, 11.801, 12.936], [-10.534, 5.366, 11.329], [-11.464, -4.83, 11.329], [-2.169, -0.537, 11.329], [-4.957, 10.733, 11.329], [-7.746, 8.05, 11.329], [-0.31, 5.903, 11.329], [-3.098, 3.22, 11.329], [-5.887, 0.537, 11.329], [-8.675, -2.147, 11.329], [-1.239, 9.66, 11.329], [-4.028, 6.976, 11.329], [-6.816, 4.293, 11.329], [-9.605, 1.61, 11.329], [-1.549, 1.61, 10.613], [-2.479, 5.366, 10.613], [-5.267, 2.683, 10.613], [-8.056, 0.0, 10.613], [-10.844, -2.683, 10.613], [-3.408, 9.123, 10.613], [-6.197, 6.44, 10.613], [-8.985, 3.756, 10.613], [-11.774, 1.073, 10.613], [-4.338, -1.073, 10.613], [-7.126, -3.756, 10.613], [-9.915, 7.513, 10.613], [-0.62, 11.806, 10.613], [0.0, 0.0, 9.876], [-0.93, 3.756, 9.876], [-3.718, 1.073, 9.876], [-6.506, -1.61, 9.876], [-9.295, -4.293, 9.876], [-1.859, 7.513, 9.876], [-4.648, 4.83, 9.876], [-7.436, 2.147, 9.876], [-10.224, -0.537, 9.876], [-2.788, 11.27, 9.876], [-5.577, 8.586, 9.876], [-8.366, 5.903, 9.876], [-11.154, 3.22, 9.876], [-8.985, 3.756, 8.294], [-9.915, 7.513, 8.294], [-0.62, 11.806, 8.294], [-3.408, 9.123, 8.294], [-6.197, 6.44, 8.294], [-10.844, -2.683, 8.294], [-1.549, 1.61, 8.294], [-4.338, -1.073, 8.294], [-7.126, -3.756, 8.294], [-11.774, 1.073, 8.294], [-2.479, 5.366, 8.294], [-5.267, 2.683, 8.294], [-8.056, 0.0, 8.294], [0.0, 0.0, 7.587], [-0.93, 3.756, 7.587], [-3.718, 1.073, 7.587], [-6.506, -1.61, 7.587], [-9.295, -4.293, 7.587], [-1.859, 7.513, 7.587], [-4.648, 4.83, 7.587], [-7.436, 2.147, 7.587], [-10.224, -0.537, 7.587], [-2.788, 11.27, 7.587], [-5.577, 8.586, 7.587], [-8.366, 5.903, 7.587], [-11.154, 3.22, 7.587], [-10.534, 5.366, 7.0], [-11.464, -4.83, 7.0], [-2.169, -0.537, 7.0], [-4.957, 10.733, 7.0], [-7.746, 8.05, 7.0], [-0.31, 5.903, 7.0], [-3.098, 3.22, 7.0], [-5.887, 0.537, 7.0], [-8.675, -2.147, 7.0], [-1.239, 9.66, 7.0], [-4.028, 6.976, 7.0], [-6.816, 4.293, 7.0], [-9.605, 1.61, 7.0]]}, "structure_after_dft": {"cell_A": [[0.0, 13.953, 0.0], [-12.083, -6.976, 0.0], [0.0, 0.0, 30.984]], "symbols": ["Se", "In", "Se", "In", "Se", "Se", "In", "Se", "In", "Se", "Se", "In", "Se", "In", "Se", "Se", "In", "Se", "In", "Se", "Se", "In", "Se", "In", "Se", "Se", "In", "Se", "In", "Se", "Se", "In", "Se", "In", "Se", "Se", "In", "Se", "In", "Se", "Se", "In", "Se", "In", "Se", "Se", "In", "Se", "In", "Se", "Se", "In", "Se", "In", "Se", "Se", "In", "Se", "In", "Se", "Si", "Si", "Si", "Si", "Si", "Si", "Si", "Si", "Si", "Si", "Si", "Si", "Si", "Co", "Co", "Co", "Co", "Co", "Co", "Co", "Co", "Co", "Co", "Co", "Co", "Co", "Si", "Si", "Si", "Si", "Si", "Si", "Si", "Si", "Si", "Si", "Si", "Si", "Si", "Si", "Si", "Si", "Si", "Si", "Si", "Si", "Si", "Si", "Si", "Si", "Si", "Si", "Co", "Co", "Co", "Co", "Co", "Co", "Co", "Co", "Co", "Co", "Co", "Co", "Co", "Si", "Si", "Si", "Si", "Si", "Si", "Si", "Si", "Si", "Si", "Si", "Si", "Si", "Si", "Si", "Si", "Si", "Si", "Si", "Si", "Si", "Si", "Si", "Si", "Si", "Si", "Co", "Co", "Co", "Co", "Co", "Co", "Co", "Co", "Co", "Co", "Co", "Co", "Co", "Si", "Si", "Si", "Si", "Si", "Si", "Si", "Si", "Si", "Si", "Si", "Si", "Si"], "positions_A": [[-14.723, 3.537, 23.6], [-14.7, 5.847, 22.366], [-14.674, 5.983, 19.806], [-12.709, 4.762, 18.21], [-14.722, 3.738, 16.783], [-10.717, 3.478, 23.588], [-10.689, 5.799, 22.371], [-10.675, 5.848, 19.808], [-8.637, 4.645, 18.249], [-10.809, 3.514, 16.795], [-12.68, 6.971, 23.607], [-12.699, 9.264, 22.289], [-12.635, 9.454, 19.736], [-10.621, 8.201, 18.272], [-12.583, 7.033, 16.79], [-14.783, 10.489, 23.3], [-14.702, 12.79, 22.026], [-14.871, 12.819, 19.507], [-12.638, 11.791, 18.027], [-14.312, 10.378, 16.281], [-8.609, 6.91, 23.48], [-8.763, 9.285, 22.325], [-8.693, 9.432, 19.777], [-6.779, 8.331, 17.986], [-8.7, 6.759, 16.608], [-10.758, 10.528, 23.542], [-10.682, 12.858, 22.298], [-10.67, 12.868, 19.748], [-8.661, 11.707, 17.914], [-10.446, 10.109, 16.372], [-12.799, 13.941, 23.456], [-12.738, 16.304, 22.362], [-12.781, 16.381, 19.802], [-10.796, 15.171, 18.256], [-12.994, 14.21, 16.586], [-4.644, 6.94, 23.303], [-4.624, 9.352, 22.294], [-4.729, 9.448, 19.743], [-2.764, 8.253, 18.245], [-4.673, 7.588, 16.276], [-6.686, 10.413, 23.533], [-6.626, 12.743, 22.289], [-6.683, 12.904, 19.736], [-4.631, 11.823, 18.277], [-6.356, 11.063, 16.341], [-8.625, 13.99, 23.509], [-8.724, 16.301, 22.27], [-8.689, 16.275, 19.714], [-6.623, 15.135, 18.003], [-9.201, 14.036, 16.418], [-4.64, 14.054, 23.459], [-4.678, 16.264, 22.016], [-4.637, 16.553, 19.507], [-2.568, 15.337, 18.225], [-4.362, 14.231, 16.574], [-6.632, 17.491, 23.289], [-6.671, 19.807, 22.017], [-6.555, 19.8, 19.497], [-4.654, 18.746, 17.225], [-7.058, 17.313, 16.305], [-0.01, -0.006, 14.408], [-0.902, 3.744, 14.357], [-3.751, 1.018, 14.386], [-6.545, -1.583, 14.362], [-9.246, -4.289, 14.368], [-1.81, 7.506, 14.39], [-4.648, 4.818, 14.382], [-7.463, 2.11, 14.348], [-10.231, -0.58, 14.375], [-2.792, 11.256, 14.411], [-5.59, 8.6, 14.355], [-8.39, 5.944, 14.392], [-11.153, 3.219, 14.402], [-3.143, 3.175, 13.945], [-3.979, 6.944, 13.941], [-6.824, 4.334, 13.952], [-9.611, 1.598, 13.843], [-0.288, 5.853, 13.824], [-4.974, 10.728, 13.883], [-7.718, 8.079, 13.812], [-10.536, 5.372, 13.8], [-1.237, 9.648, 13.803], [-5.937, 0.53, 13.815], [-8.674, -2.154, 13.781], [-11.456, -4.83, 13.87], [-2.183, -0.548, 13.803], [-1.533, 1.606, 13.185], [-2.48, 5.345, 13.182], [-5.282, 2.683, 13.182], [-8.1, -0.017, 13.148], [-10.814, -2.715, 13.152], [-3.425, 9.129, 13.186], [-6.184, 6.432, 13.181], [-8.988, 3.744, 13.188], [-11.769, 1.046, 13.191], [-4.365, -1.082, 13.186], [-7.116, -3.725, 13.143], [-9.901, 7.528, 13.19], [-0.624, 11.801, 13.224], [-10.534, 5.366, 11.567], [-11.464, -4.83, 11.567], [-2.169, -0.537, 11.567], [-4.957, 10.733, 11.567], [-7.746, 8.05, 11.567], [-0.31, 5.903, 11.567], [-3.098, 3.22, 11.567], [-5.887, 0.537, 11.567], [-8.675, -2.147, 11.567], [-1.239, 9.66, 11.567], [-4.028, 6.976, 11.567], [-6.816, 4.293, 11.567], [-9.605, 1.61, 11.567], [-1.549, 1.61, 10.904], [-2.479, 5.366, 10.904], [-5.267, 2.683, 10.904], [-8.056, 0.0, 10.904], [-10.844, -2.683, 10.904], [-3.408, 9.123, 10.904], [-6.197, 6.44, 10.904], [-8.985, 3.756, 10.904], [-11.774, 1.073, 10.904], [-4.338, -1.073, 10.904], [-7.126, -3.756, 10.904], [-9.915, 7.513, 10.904], [-0.62, 11.806, 10.904], [0.0, 0.0, 10.167], [-0.93, 3.756, 10.167], [-3.718, 1.073, 10.167], [-6.506, -1.61, 10.167], [-9.295, -4.293, 10.167], [-1.859, 7.513, 10.167], [-4.648, 4.83, 10.167], [-7.436, 2.147, 10.167], [-10.224, -0.537, 10.167], [-2.788, 11.27, 10.167], [-5.577, 8.586, 10.167], [-8.366, 5.903, 10.167], [-11.154, 3.22, 10.167], [-8.985, 3.756, 8.601], [-9.915, 7.513, 8.601], [-0.62, 11.806, 8.601], [-3.408, 9.123, 8.601], [-6.197, 6.44, 8.601], [-10.844, -2.683, 8.601], [-1.549, 1.61, 8.601], [-4.338, -1.073, 8.601], [-7.126, -3.756, 8.601], [-11.774, 1.073, 8.601], [-2.479, 5.366, 8.601], [-5.267, 2.683, 8.601], [-8.056, 0.0, 8.601], [0.0, 0.0, 7.906], [-0.93, 3.756, 7.906], [-3.718, 1.073, 7.906], [-6.506, -1.61, 7.906], [-9.295, -4.293, 7.906], [-1.859, 7.513, 7.906], [-4.648, 4.83, 7.906], [-7.436, 2.147, 7.906], [-10.224, -0.537, 7.906], [-2.788, 11.27, 7.906], [-5.577, 8.586, 7.906], [-8.366, 5.903, 7.906], [-11.154, 3.22, 7.906], [-10.534, 5.366, 7.317], [-11.464, -4.83, 7.317], [-2.169, -0.537, 7.317], [-4.957, 10.733, 7.317], [-7.746, 8.05, 7.317], [-0.31, 5.903, 7.317], [-3.098, 3.22, 7.317], [-5.887, 0.537, 7.317], [-8.675, -2.147, 7.317], [-1.239, 9.66, 7.317], [-4.028, 6.976, 7.317], [-6.816, 4.293, 7.317], [-9.605, 1.61, 7.317]]}}, {"contact_thickness": "12 planes", "contact_strains": [0.0313, 0.0313], "area_A2": 168.6, "weight": 0.5, "values": {"electron_barrier_eV": -0.367, "hole_barrier_eV": 1.905, "work_function_of_slab_underside_eV": 5.162, "vacuum_level_change_on_adding_sheet_eV": -1.124, "rigid_work_of_separation_J_per_m2": 1.219, "spacing_between_outer_planes_A": 2.072}, "largest_force_eV_per_A": 0.029, "structure_from_learned_potential": {"cell_A": [[0.0, 13.953, 0.0], [-12.083, -6.976, 0.0], [0.0, 0.0, 33.975]], "symbols": ["Se", "In", "Se", "In", "Se", "Se", "In", "Se", "In", "Se", "Se", "In", "Se", "In", "Se", "Se", "In", "Se", "In", "Se", "Se", "In", "Se", "In", "Se", "Se", "In", "Se", "In", "Se", "Se", "In", "Se", "In", "Se", "Se", "In", "Se", "In", "Se", "Se", "In", "Se", "In", "Se", "Se", "In", "Se", "In", "Se", "Se", "In", "Se", "In", "Se", "Se", "In", "Se", "In", "Se", "Si", "Si", "Si", "Si", "Si", "Si", "Si", "Si", "Si", "Si", "Si", "Si", "Si", "Co", "Co", "Co", "Co", "Co", "Co", "Co", "Co", "Co", "Co", "Co", "Co", "Co", "Si", "Si", "Si", "Si", "Si", "Si", "Si", "Si", "Si", "Si", "Si", "Si", "Si", "Si", "Si", "Si", "Si", "Si", "Si", "Si", "Si", "Si", "Si", "Si", "Si", "Si", "Co", "Co", "Co", "Co", "Co", "Co", "Co", "Co", "Co", "Co", "Co", "Co", "Co", "Si", "Si", "Si", "Si", "Si", "Si", "Si", "Si", "Si", "Si", "Si", "Si", "Si", "Si", "Si", "Si", "Si", "Si", "Si", "Si", "Si", "Si", "Si", "Si", "Si", "Si", "Co", "Co", "Co", "Co", "Co", "Co", "Co", "Co", "Co", "Co", "Co", "Co", "Co", "Si", "Si", "Si", "Si", "Si", "Si", "Si", "Si", "Si", "Si", "Si", "Si", "Si", "Si", "Si", "Si", "Si", "Si", "Si", "Si", "Si", "Si", "Si", "Si", "Si", "Si", "Co", "Co", "Co", "Co", "Co", "Co", "Co", "Co", "Co", "Co", "Co", "Co", "Co", "Si", "Si", "Si", "Si", "Si", "Si", "Si", "Si", "Si", "Si", "Si", "Si", "Si"], "positions_A": [[-14.75, 3.41, 26.918], [-14.758, 5.732, 25.675], [-14.741, 5.73, 23.145], [-12.763, 4.575, 21.42], [-14.811, 3.436, 20.141], [-10.749, 3.409, 26.905], [-10.738, 5.721, 25.648], [-10.75, 5.715, 23.113], [-8.709, 4.547, 21.521], [-10.75, 3.372, 20.096], [-12.737, 6.875, 26.912], [-12.751, 9.216, 25.716], [-12.732, 9.187, 23.19], [-10.702, 8.059, 21.488], [-12.715, 6.93, 20.114], [-14.753, 10.372, 26.973], [-14.769, 12.703, 25.756], [-14.761, 12.716, 23.235], [-12.752, 11.534, 21.594], [-14.758, 10.398, 20.233], [-8.748, 6.868, 26.94], [-8.727, 9.207, 25.74], [-8.725, 9.193, 23.216], [-6.695, 8.06, 21.58], [-8.678, 6.852, 20.173], [-10.742, 10.377, 26.961], [-10.744, 12.708, 25.742], [-10.746, 12.713, 23.219], [-8.724, 11.532, 21.594], [-10.722, 10.401, 20.222], [-12.752, 13.896, 26.951], [-12.756, 16.194, 25.663], [-12.748, 16.223, 23.132], [-10.763, 14.998, 21.494], [-12.81, 13.858, 20.199], [-4.704, 6.891, 26.975], [-4.695, 9.211, 25.731], [-4.678, 9.246, 23.206], [-2.706, 8.059, 21.557], [-4.712, 6.876, 20.236], [-6.709, 10.37, 26.966], [-6.706, 12.704, 25.75], [-6.708, 12.712, 23.227], [-4.722, 11.571, 21.526], [-6.728, 10.376, 20.234], [-8.724, 13.878, 26.959], [-8.727, 16.193, 25.703], [-8.765, 16.197, 23.175], [-6.729, 15.019, 21.575], [-8.736, 13.836, 20.219], [-4.67, 13.853, 26.954], [-4.692, 16.192, 25.75], [-4.703, 16.189, 23.228], [-2.688, 15.05, 21.552], [-4.694, 13.903, 20.205], [-6.719, 17.343, 26.962], [-6.711, 19.672, 25.741], [-6.721, 19.679, 23.218], [-4.693, 18.514, 21.608], [-6.695, 17.321, 20.22], [-0.02, -0.011, 17.224], [-0.92, 3.74, 17.161], [-3.737, 1.046, 17.171], [-6.518, -1.618, 17.174], [-9.296, -4.288, 17.187], [-1.84, 7.517, 17.174], [-4.657, 4.834, 17.151], [-7.454, 2.144, 17.175], [-10.209, -0.544, 17.178], [-2.793, 11.252, 17.207], [-5.582, 8.607, 17.169], [-8.387, 5.927, 17.193], [-11.148, 3.224, 17.232], [-3.115, 3.204, 16.589], [-4.013, 6.979, 16.586], [-6.831, 4.312, 16.588], [-9.612, 1.607, 16.589], [-0.3, 5.876, 16.582], [-4.953, 10.736, 16.583], [-7.739, 8.062, 16.582], [-10.544, 5.372, 16.6], [-1.222, 9.647, 16.593], [-5.914, 0.538, 16.578], [-8.678, -2.158, 16.582], [-11.473, -4.855, 16.588], [-2.192, -0.557, 16.592], [-1.559, 1.588, 15.923], [-2.473, 5.356, 15.915], [-5.29, 2.684, 15.915], [-8.071, -0.007, 15.907], [-10.836, -2.706, 15.91], [-3.395, 9.131, 15.917], [-6.196, 6.456, 15.916], [-9.002, 3.763, 15.928], [-11.767, 1.062, 15.923], [-4.355, -1.075, 15.913], [-7.124, -3.749, 15.906], [-9.914, 7.512, 15.923], [-0.622, 11.802, 15.936], [-10.534, 5.366, 14.325], [-11.464, -4.83, 14.325], [-2.169, -0.537, 14.325], [-4.957, 10.733, 14.325], [-7.746, 8.05, 14.325], [-0.31, 5.903, 14.325], [-3.098, 3.22, 14.325], [-5.887, 0.537, 14.325], [-8.675, -2.147, 14.325], [-1.239, 9.66, 14.325], [-4.028, 6.976, 14.325], [-6.816, 4.293, 14.325], [-9.605, 1.61, 14.325], [-1.549, 1.61, 13.616], [-2.479, 5.366, 13.616], [-5.267, 2.683, 13.616], [-8.056, 0.0, 13.616], [-10.844, -2.683, 13.616], [-3.408, 9.123, 13.616], [-6.197, 6.44, 13.616], [-8.985, 3.756, 13.616], [-11.774, 1.073, 13.616], [-4.338, -1.073, 13.616], [-7.126, -3.756, 13.616], [-9.915, 7.513, 13.616], [-0.62, 11.806, 13.616], [0.0, 0.0, 12.902], [-0.93, 3.756, 12.902], [-3.718, 1.073, 12.902], [-6.506, -1.61, 12.902], [-9.295, -4.293, 12.902], [-1.859, 7.513, 12.902], [-4.648, 4.83, 12.902], [-7.436, 2.147, 12.902], [-10.224, -0.537, 12.902], [-2.788, 11.27, 12.902], [-5.577, 8.586, 12.902], [-8.366, 5.903, 12.902], [-11.154, 3.22, 12.902], [-8.985, 3.756, 11.314], [-9.915, 7.513, 11.314], [-0.62, 11.806, 11.314], [-3.408, 9.123, 11.314], [-6.197, 6.44, 11.314], [-10.844, -2.683, 11.314], [-1.549, 1.61, 11.314], [-4.338, -1.073, 11.314], [-7.126, -3.756, 11.314], [-11.774, 1.073, 11.314], [-2.479, 5.366, 11.314], [-5.267, 2.683, 11.314], [-8.056, 0.0, 11.314], [0.0, 0.0, 10.604], [-0.93, 3.756, 10.604], [-3.718, 1.073, 10.604], [-6.506, -1.61, 10.604], [-9.295, -4.293, 10.604], [-1.859, 7.513, 10.604], [-4.648, 4.83, 10.604], [-7.436, 2.147, 10.604], [-10.224, -0.537, 10.604], [-2.788, 11.27, 10.604], [-5.577, 8.586, 10.604], [-8.366, 5.903, 10.604], [-11.154, 3.22, 10.604], [-10.534, 5.366, 9.875], [-11.464, -4.83, 9.875], [-2.169, -0.537, 9.875], [-4.957, 10.733, 9.875], [-7.746, 8.05, 9.875], [-0.31, 5.903, 9.875], [-3.098, 3.22, 9.875], [-5.887, 0.537, 9.875], [-8.675, -2.147, 9.875], [-1.239, 9.66, 9.875], [-4.028, 6.976, 9.875], [-6.816, 4.293, 9.875], [-9.605, 1.61, 9.875], [-7.436, 2.147, 8.29], [-8.366, 5.903, 8.29], [-11.154, 3.22, 8.29], [-1.859, 7.513, 8.29], [-4.648, 4.83, 8.29], [-9.295, -4.293, 8.29], [-12.084, -6.976, 8.29], [-2.788, 11.27, 8.29], [-5.577, 8.586, 8.29], [-10.224, -0.537, 8.29], [-0.93, 3.756, 8.29], [-3.718, 1.073, 8.29], [-6.506, -1.61, 8.29], [-10.534, 5.366, 7.587], [-11.464, -4.83, 7.587], [-2.169, -0.537, 7.587], [-4.957, 10.733, 7.587], [-7.746, 8.05, 7.587], [-0.31, 5.903, 7.587], [-3.098, 3.22, 7.587], [-5.887, 0.537, 7.587], [-8.675, -2.147, 7.587], [-1.239, 9.66, 7.587], [-4.028, 6.976, 7.587], [-6.816, 4.293, 7.587], [-9.605, 1.61, 7.587], [-8.985, 3.756, 7.0], [-9.915, 7.513, 7.0], [-0.62, 11.806, 7.0], [-3.408, 9.123, 7.0], [-6.197, 6.44, 7.0], [-10.844, -2.683, 7.0], [-1.549, 1.61, 7.0], [-4.338, -1.073, 7.0], [-7.126, -3.756, 7.0], [-11.774, 1.073, 7.0], [-2.479, 5.366, 7.0], [-5.267, 2.683, 7.0], [-8.056, 0.0, 7.0]]}, "structure_after_dft": {"cell_A": [[0.0, 13.953, 0.0], [-12.083, -6.976, 0.0], [0.0, 0.0, 33.975]], "symbols": ["Se", "In", "Se", "In", "Se", "Se", "In", "Se", "In", "Se", "Se", "In", "Se", "In", "Se", "Se", "In", "Se", "In", "Se", "Se", "In", "Se", "In", "Se", "Se", "In", "Se", "In", "Se", "Se", "In", "Se", "In", "Se", "Se", "In", "Se", "In", "Se", "Se", "In", "Se", "In", "Se", "Se", "In", "Se", "In", "Se", "Se", "In", "Se", "In", "Se", "Se", "In", "Se", "In", "Se", "Si", "Si", "Si", "Si", "Si", "Si", "Si", "Si", "Si", "Si", "Si", "Si", "Si", "Co", "Co", "Co", "Co", "Co", "Co", "Co", "Co", "Co", "Co", "Co", "Co", "Co", "Si", "Si", "Si", "Si", "Si", "Si", "Si", "Si", "Si", "Si", "Si", "Si", "Si", "Si", "Si", "Si", "Si", "Si", "Si", "Si", "Si", "Si", "Si", "Si", "Si", "Si", "Co", "Co", "Co", "Co", "Co", "Co", "Co", "Co", "Co", "Co", "Co", "Co", "Co", "Si", "Si", "Si", "Si", "Si", "Si", "Si", "Si", "Si", "Si", "Si", "Si", "Si", "Si", "Si", "Si", "Si", "Si", "Si", "Si", "Si", "Si", "Si", "Si", "Si", "Si", "Co", "Co", "Co", "Co", "Co", "Co", "Co", "Co", "Co", "Co", "Co", "Co", "Co", "Si", "Si", "Si", "Si", "Si", "Si", "Si", "Si", "Si", "Si", "Si", "Si", "Si", "Si", "Si", "Si", "Si", "Si", "Si", "Si", "Si", "Si", "Si", "Si", "Si", "Si", "Co", "Co", "Co", "Co", "Co", "Co", "Co", "Co", "Co", "Co", "Co", "Co", "Co", "Si", "Si", "Si", "Si", "Si", "Si", "Si", "Si", "Si", "Si", "Si", "Si", "Si"], "positions_A": [[-14.709, 3.589, 26.611], [-14.646, 5.895, 25.373], [-14.667, 5.967, 22.802], [-12.687, 4.731, 21.312], [-14.598, 3.703, 19.714], [-10.622, 3.574, 26.638], [-10.659, 5.873, 25.379], [-10.628, 5.851, 22.812], [-8.616, 4.668, 21.195], [-10.807, 3.604, 19.762], [-12.644, 7.067, 26.606], [-12.666, 9.329, 25.23], [-12.632, 9.403, 22.668], [-10.632, 8.142, 21.16], [-12.624, 6.953, 19.765], [-14.73, 10.56, 26.264], [-14.636, 12.875, 24.987], [-14.841, 12.8, 22.469], [-12.648, 11.736, 21.046], [-14.323, 10.349, 19.243], [-8.558, 7.048, 26.392], [-8.692, 9.373, 25.151], [-8.707, 9.449, 22.603], [-6.706, 8.292, 21.004], [-8.636, 6.816, 19.552], [-10.678, 10.593, 26.391], [-10.652, 12.938, 25.164], [-10.636, 12.9, 22.612], [-8.66, 11.751, 20.678], [-10.607, 10.016, 19.189], [-12.72, 14.01, 26.402], [-12.661, 16.427, 25.378], [-12.758, 16.344, 22.802], [-10.798, 15.218, 21.149], [-12.856, 13.998, 19.34], [-4.586, 7.024, 26.249], [-4.558, 9.43, 25.203], [-4.647, 9.39, 22.65], [-2.619, 8.193, 21.088], [-4.646, 7.589, 19.216], [-6.65, 10.518, 26.376], [-6.586, 12.853, 25.15], [-6.634, 12.839, 22.604], [-4.548, 11.75, 21.196], [-6.184, 10.971, 19.172], [-8.593, 14.054, 26.382], [-8.697, 16.406, 25.209], [-8.656, 16.284, 22.652], [-6.604, 15.15, 20.984], [-9.184, 14.299, 19.175], [-4.624, 14.121, 26.385], [-4.622, 16.353, 24.973], [-4.608, 16.545, 22.454], [-2.582, 15.266, 21.154], [-4.413, 14.205, 19.481], [-6.586, 17.566, 26.243], [-6.617, 19.884, 24.984], [-6.509, 19.792, 22.462], [-4.618, 18.754, 20.2], [-7.021, 17.347, 19.247], [-0.005, -0.015, 17.386], [-0.915, 3.748, 17.333], [-3.745, 1.028, 17.33], [-6.556, -1.56, 17.306], [-9.219, -4.289, 17.305], [-1.845, 7.54, 17.299], [-4.648, 4.826, 17.33], [-7.442, 2.119, 17.319], [-10.234, -0.608, 17.294], [-2.785, 11.273, 17.385], [-5.599, 8.594, 17.318], [-8.393, 5.941, 17.342], [-11.157, 3.224, 17.384], [-3.138, 3.179, 16.889], [-3.986, 6.954, 16.869], [-6.829, 4.338, 16.896], [-9.6, 1.578, 16.88], [-0.292, 5.863, 16.852], [-4.985, 10.738, 16.89], [-7.715, 8.079, 16.775], [-10.532, 5.372, 16.769], [-1.236, 9.65, 16.77], [-5.937, 0.538, 16.783], [-8.676, -2.155, 16.727], [-11.448, -4.819, 16.885], [-2.183, -0.538, 16.772], [-1.515, 1.606, 16.127], [-2.477, 5.352, 16.112], [-5.279, 2.688, 16.112], [-8.092, -0.006, 16.064], [-10.834, -2.718, 16.076], [-3.44, 9.163, 16.121], [-6.19, 6.436, 16.11], [-9.002, 3.725, 16.132], [-11.765, 1.052, 16.11], [-4.366, -1.076, 16.114], [-7.105, -3.728, 16.067], [-9.9, 7.53, 16.12], [-0.623, 11.805, 16.151], [-10.534, 5.366, 14.53], [-11.464, -4.83, 14.53], [-2.169, -0.537, 14.53], [-4.957, 10.733, 14.53], [-7.746, 8.05, 14.53], [-0.31, 5.903, 14.53], [-3.098, 3.22, 14.53], [-5.887, 0.537, 14.53], [-8.675, -2.147, 14.53], [-1.239, 9.66, 14.53], [-4.028, 6.976, 14.53], [-6.816, 4.293, 14.53], [-9.605, 1.61, 14.53], [-1.549, 1.61, 13.841], [-2.479, 5.366, 13.841], [-5.267, 2.683, 13.841], [-8.056, 0.0, 13.841], [-10.844, -2.683, 13.841], [-3.408, 9.123, 13.841], [-6.197, 6.44, 13.841], [-8.985, 3.756, 13.841], [-11.774, 1.073, 13.841], [-4.338, -1.073, 13.841], [-7.126, -3.756, 13.841], [-9.915, 7.513, 13.841], [-0.62, 11.806, 13.841], [0.0, 0.0, 13.133], [-0.93, 3.756, 13.133], [-3.718, 1.073, 13.133], [-6.506, -1.61, 13.133], [-9.295, -4.293, 13.133], [-1.859, 7.513, 13.133], [-4.648, 4.83, 13.133], [-7.436, 2.147, 13.133], [-10.224, -0.537, 13.133], [-2.788, 11.27, 13.133], [-5.577, 8.586, 13.133], [-8.366, 5.903, 13.133], [-11.154, 3.22, 13.133], [-8.985, 3.756, 11.533], [-9.915, 7.513, 11.533], [-0.62, 11.806, 11.533], [-3.408, 9.123, 11.533], [-6.197, 6.44, 11.533], [-10.844, -2.683, 11.533], [-1.549, 1.61, 11.533], [-4.338, -1.073, 11.533], [-7.126, -3.756, 11.533], [-11.774, 1.073, 11.533], [-2.479, 5.366, 11.533], [-5.267, 2.683, 11.533], [-8.056, 0.0, 11.533], [0.0, 0.0, 10.838], [-0.93, 3.756, 10.838], [-3.718, 1.073, 10.838], [-6.506, -1.61, 10.838], [-9.295, -4.293, 10.838], [-1.859, 7.513, 10.838], [-4.648, 4.83, 10.838], [-7.436, 2.147, 10.838], [-10.224, -0.537, 10.838], [-2.788, 11.27, 10.838], [-5.577, 8.586, 10.838], [-8.366, 5.903, 10.838], [-11.154, 3.22, 10.838], [-10.534, 5.366, 10.128], [-11.464, -4.83, 10.128], [-2.169, -0.537, 10.128], [-4.957, 10.733, 10.128], [-7.746, 8.05, 10.128], [-0.31, 5.903, 10.128], [-3.098, 3.22, 10.128], [-5.887, 0.537, 10.128], [-8.675, -2.147, 10.128], [-1.239, 9.66, 10.128], [-4.028, 6.976, 10.128], [-6.816, 4.293, 10.128], [-9.605, 1.61, 10.128], [-7.436, 2.147, 8.545], [-8.366, 5.903, 8.545], [-11.154, 3.22, 8.545], [-1.859, 7.513, 8.545], [-4.648, 4.83, 8.545], [-9.295, -4.293, 8.545], [-12.084, -6.976, 8.545], [-2.788, 11.27, 8.545], [-5.577, 8.586, 8.545], [-10.224, -0.537, 8.545], [-0.93, 3.756, 8.545], [-3.718, 1.073, 8.545], [-6.506, -1.61, 8.545], [-10.534, 5.366, 7.856], [-11.464, -4.83, 7.856], [-2.169, -0.537, 7.856], [-4.957, 10.733, 7.856], [-7.746, 8.05, 7.856], [-0.31, 5.903, 7.856], [-3.098, 3.22, 7.856], [-5.887, 0.537, 7.856], [-8.675, -2.147, 7.856], [-1.239, 9.66, 7.856], [-4.028, 6.976, 7.856], [-6.816, 4.293, 7.856], [-9.605, 1.61, 7.856], [-8.985, 3.756, 7.278], [-9.915, 7.513, 7.278], [-0.62, 11.806, 7.278], [-3.408, 9.123, 7.278], [-6.197, 6.44, 7.278], [-10.844, -2.683, 7.278], [-1.549, 1.61, 7.278], [-4.338, -1.073, 7.278], [-7.126, -3.756, 7.278], [-11.774, 1.073, 7.278], [-2.479, 5.366, 7.278], [-5.267, 2.683, 7.278], [-8.056, 0.0, 7.278]]}}], "notes_on_the_results": {"notes": ["in the first cell, the atoms of the sheet's lowest plane lie from 1.90 to 2.42 Å over the contact's top plane, and the barriers are means over places that differ by up to 0.43 eV", "in the second cell, the atoms of the sheet's lowest plane lie from 1.84 to 2.43 Å over the contact's top plane, and the barriers are means over places that differ by up to 0.40 eV", "the sheet is polar, so its ionisation energy and affinity are those of the side that faces the contact; on the free sheet's far side the vacuum level differs from that side's by −1.36 eV, in r²SCAN+rVV10", "in the slab's own method the sheet's conduction edge lies at −0.52 eV from the Fermi level, so with 0.1 eV of smearing electrons enter that band and hold the Fermi level there; the electron barrier uses HSE06's edge with its spin–orbit shift, which lies at +0.13 eV from that one", "a bond in the sheet has changed by over 10%, so the barriers only say where the free sheet's edges would lie"]}, "run_times": ["starting structure from the learned potential PET-MAD, 2 runs (177 to 216 atoms): 67 to 115 s each on 16 vCPUs (AMD EPYC).", "r²SCAN+rVV10 relaxation in our DFT code, 4 runs (177 to 216 atoms): 600 to 5,484 s each on 60 vCPUs (AMD EPYC).", "r²SCAN+rVV10 single point in our DFT code, 2 runs (177 to 216 atoms): 415 to 513 s each on 60 vCPUs (AMD EPYC).", "r²SCAN+rVV10 single points on the whole and its two parts in our DFT code, 2 runs (177 to 216 atoms): 433 to 958 s each on 60 vCPUs (AMD EPYC).", "single point in r²SCAN+rVV10, in our DFT code, 2 runs (117 to 156 atoms): 216 to 491 s each on 32 vCPUs (Intel Xeon)."]}